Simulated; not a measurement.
{"formula": "Cs3PbBi2", "space_group": "Ibam", "property": "orbital make-up of the electronic states", "method": {"name": "r²SCAN+rVV10, with Löwdin's projections of the states", "program": "our DFT code", "known_error": "In our tests on 61 crystals, our DFT code and VASP agreed within 0.05 eV on a centre and 1 point on a share nine times in ten, but another choice of orbitals often changes a share by 10 to 60% of itself, and typically moves a centre by 0.1 eV, or by 0.3 for an early metal's d and 0.7 for a metal's p."}, "notes": ["Our DFT code projects the states on free atoms' orbitals, made orthogonal by Löwdin's method, and our own script averages over energy, so counts and shares are approximate.", "A shell's centre is the mean energy of the middle 80% of its filled states, over all its element's atoms, and its marks are the means around their 10% and 90% points. Its count includes its share of the bonds, so a formally empty shell has one too.", "Energies are from the Fermi level, and states are counted down to −17 eV. A shell may have gaps between its marks, so its centre is a mean and needn't be a level. Weight in a distant band can pull a mark far out, and the centre too.", "Densities of states are of both spins, and are converged to about 5%, except beside narrow peaks and in dips. Those at the Fermi level are averaged over about 0.1 eV, so beside a steep edge they take in its tail.", "The empty d shell of Cs isn't projected on, though those of Ca, Sr and Ba are. So the other atoms' figures take in part of that weight, and can read up to about a fifth higher than they would beside one of those three.", "The rest of the states lies in shells that aren't named, such as most elements' outer s, or in no orbital, as between the atoms. Most metals' empty p shells aren't projected on, so their neighbours' counts and shares take in part of that weight.", "These states are calculated without spin–orbit coupling, which would split Bi 6p, Cs 5p and Pb 6p."], "structure": {"cell": {"a": 9.061, "b": 16.926, "c": 7.852}, "sites": [["Cs", "4a", 0, 0, 0.25], ["Cs", "8j", 0.2178, 0.3298, 0], ["Pb", "4b", 0.5, 0, 0.25], ["Bi", "8j", 0.1918, 0.6051, 0]], "relaxed_in": "r²SCAN+rVV10", "starting_structure": "a calculated one from the Alexandria database"}, "values": {"filled_shells": {"Cs 5p": {"electrons_per_atom": 6.0, "centre_eV": -10.07, "lower_mark_eV": -10.6, "upper_mark_eV": -9.7}, "Pb 6s": {"electrons_per_atom": 1.8, "centre_eV": -8.31, "lower_mark_eV": -11.1, "upper_mark_eV": -4.6}, "Pb 6p": {"electrons_per_atom": 2.3, "centre_eV": null, "lower_mark_eV": null, "upper_mark_eV": -1.6}, "Bi 6s": {"electrons_per_atom": 1.8, "centre_eV": -10.21, "lower_mark_eV": -11.3, "upper_mark_eV": -8.2}, "Bi 6p": {"electrons_per_atom": 4.0, "centre_eV": -1.35, "lower_mark_eV": -3.7, "upper_mark_eV": -0.5}}, "states_at_the_fermi_level_per_eV_per_atom": 0.51, "mean_states_per_eV_per_atom_in_ranges_from_the_fermi_level": {"−1.5 to 0 eV": 0.63, "−0.3 to 0 eV": 0.51, "0 to 0.3 eV": 0.5, "0 to 1.5 eV": 0.3}, "shares_at_the_fermi_level_percent": {"Bi 6p": 68, "Pb 6s": 13, "Pb 6p": 2, "Bi 6s": 1, "the rest": 17}, "states_at_the_fermi_level_per_eV_per_atom_of_its_element": {"Pb 6s": 0.39, "Pb 6p": 0.051, "Bi 6s": 0.011, "Bi 6p": 1.03}}, "ground_state": {"method": "r²SCAN+rVV10", "program": "our DFT code", "energy_above_hull_meV_per_atom": 84, "magnetic_order": "none"}, "notes_on_the_results": {"notes": ["Part of Pb 6p lies far down, among the s bands, which pull its lower mark down to −9.1 eV, and can pull its centre too, which comes out at −2.67 eV, so neither is given as a value.", "Within 1.5 eV of the Fermi level the density of states, per eV and atom and averaged over about 0.1 eV, is highest (1.46) at −0.80 eV. It stays above half of that from −1.08 to −0.63 eV. Unaveraged, it is under 0.002, as in a gap or a very light band, from about +0.38 to +0.98 eV."]}, "run_times": {"this_property": ["Our DFT code, r²SCAN+rVV10 single point with density of states (12 atoms, 5×5×5 k-mesh, 9×9×9 k-mesh for the density of states): 1.8 min on 16 vCPUs (Intel Xeon)."]}}